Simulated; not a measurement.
{"formula": "Y4AgSe3", "space_group": "Cmmm", "property": "electric field gradients and quadrupole couplings", "method": {"name": "r²SCAN", "program": "dft", "known_error": "In our tests on 74 crystals, 83 quadrupole couplings of various elements lay typically 10% from the measured ones, and within 25% four times in five, though small ones can be far off."}, "notes": ["The gradients are for atoms at rest. Vzz is the tensor's principal value of largest size. A site's number counts its element's sites in the structure's order."], "caution": "Some of these results are doubtful; see the notes after them.", "structure": {"cell": {"a": 8.353, "b": 11.659, "c": 4.038}, "sites": [["Ag", "2a", 0, 0, 0], ["Y", "4h", 0.2487, 0, 0.5], ["Y", "4i", 0, 0.2498, 0], ["Se", "2b", 0.5, 0, 0], ["Se", "4f", 0.25, 0.25, 0.5]], "relaxed_in": "r²SCAN", "starting_structure": "a calculated one from the Alexandria database"}, "values": {"sites": {"Ag": {"Vzz_1e21_V_per_m2": 7.13, "asymmetry": 0.66, "Vzz_axis": "along c"}, "Y1": {"Vzz_1e21_V_per_m2": 1.89, "asymmetry": 0.41}, "Y2": {"Vzz_1e21_V_per_m2": -3.57, "asymmetry": 0.28}, "Se1": {"Vzz_1e21_V_per_m2": -2.39, "asymmetry": 0.81}, "Se2": {"Vzz_1e21_V_per_m2": 2.84, "asymmetry": 0.8}}}, "ground_state": {"method": "r²SCAN", "program": "dft", "energy_above_hull_meV_per_atom": 31, "magnetic_order": "none"}, "notes_on_the_results": {"notes": ["By Löwdin's projections, Ag's d orbitals hold 9.70 electrons, and dxy + dx²−y² − (dxz + dyz)/2 − dz² is −0.01, with z along the axis of Vzz. These counts move charge from anions to cations, so they compare only between sites with like neighbours, and to about 0.03 electron. A positive imbalance makes Vzz more positive, but uneven p orbitals, which aren't counted, often outweigh it.", "At Y1, Y2, Se1 and Se2, a coarser mesh of k-points may change the gradient by up to a quarter, or by 0.04 × 10²¹ V/m² where it is small.", "Where the asymmetry is near 1, Vzz's sign and axis say little."]}, "run_times": {"this_property": ["r²SCAN single point with electric field gradients, 2 runs (8 atoms): 14 s (960 k-points) and 25 s (2,000 k-points) on 16 vCPUs (AMD EPYC).", "r²SCAN single point (8 atoms, 432 k-points): 28 s on 4 vCPUs (AMD EPYC).", "Together these used 12 vCPU-minutes."]}}